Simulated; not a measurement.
{"formula": "MoTe2", "space_group": "P-6m2", "property": "electric field gradients and quadrupole couplings", "method": {"name": "r²SCAN+rVV10", "program": "dft", "known_error": "In our tests on 74 crystals, 83 quadrupole couplings of various elements lay typically 10% from the measured ones, and within 25% four times in five, though small ones can be far off."}, "notes": ["The gradients are for atoms at rest. Vzz is the tensor's principal value of largest size. A coupling is the size of eQVzz/h, for the isotope's tabulated quadrupole moment Q (Stone, IAEA, INDC(NDS)-0833, 2021).", "Spin–orbit coupling is left out, which can move the gradients at and beside Te. In our tests it moved some heavy elements' by next to nothing, and Bi's in Bi₂Se₃ by over half.", "The remaining notes are on the crystal's structure and ground state.", "Without spin–orbit coupling, a narrow gap in r²SCAN+rVV10 of a compound of Sb, Te, Hg or Tl can be too wide as well as too narrow.", "With spin–orbit coupling a gap in r²SCAN+rVV10 is usually too narrow, so it needn't be nearer the real one than the gap without."], "values": {"sites": {"Mo": {"Vzz_1e21_V_per_m2": -6.91, "asymmetry": 0.0, "Vzz_axis": "along c", "isotope": "95Mo", "quadrupole_coupling_size_MHz": 3.68, "highest_NQR_line_MHz": 1.1}, "Te": {"Vzz_1e21_V_per_m2": -20.6, "asymmetry": 0.0}}}, "structure": {"cell": {"a": 3.537, "c": 7.83}, "sites": [["Mo", "1a", 0, 0, 0], ["Te", "2h", "1/3", "2/3", 0.2294]], "relaxed_in": "r²SCAN+rVV10", "starting_structure": "a calculated one from the Alexandria database"}, "ground_state": {"method": "r²SCAN+rVV10", "program": "dft", "energy_above_hull_meV_per_atom": 34, "magnetic_order": "none"}, "notes_on_the_results": {"notes": ["By Löwdin's projections, Mo's d orbitals hold 5.46 electrons, and dxy + dx²−y² − (dxz + dyz)/2 − dz² is 0.00, with z along the axis of Vzz. These counts move charge from anions to cations, so they compare only between sites with like neighbours, and to about 0.03 electron. A positive imbalance makes Vzz more positive, but uneven p orbitals, which aren't counted, often outweigh it.", "The remaining notes are on the crystal's structure and ground state.", "The crystal lies 34 meV per atom above another structure of this formula, a measured one (COD 9009147) in space group P6_3/mmc."]}, "run_times": {"this_property": ["r²SCAN+rVV10 single point with electric field gradients (3 atoms, 605 k-points): 7 s on 4 vCPUs (AMD EPYC).", "r²SCAN+rVV10 single point (3 atoms, 605 k-points): 6 s on 4 vCPUs (AMD EPYC).", "Together these used 52 vCPU-seconds."]}}